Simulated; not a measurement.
{"formula": "K5Na3Cl8", "space_group": "R-3m", "property": "electric field gradients and quadrupole couplings", "method": {"name": "r²SCAN+rVV10", "program": "dft", "known_error": "In our tests on 74 crystals, 83 quadrupole couplings of various elements lay typically 10% from the measured ones, and within 25% four times in five, though small ones can be far off."}, "notes": ["The gradients are for atoms at rest. Vzz is the tensor's principal value of largest size. A coupling is the size of eQVzz/h, for the isotope's tabulated quadrupole moment Q (Stone, IAEA, INDC(NDS)-0833, 2021). A site's number counts its element's sites in the structure's order.", "The remaining notes are on the crystal's structure and ground state.", "The gap of a halide in r²SCAN+rVV10 is typically 25 to 35% too narrow, by our tests."], "caution": "Some of these results are doubtful; see the notes after them.", "values": {"sites": {"K1": {"Vzz_1e21_V_per_m2": 0.98, "asymmetry": 0.0, "isotope": "39K", "quadrupole_coupling_size_MHz": 1.42, "highest_NQR_line_MHz": 0.711}, "K2": {"Vzz_1e21_V_per_m2": -1.12, "asymmetry": 0.0, "isotope": "39K", "quadrupole_coupling_size_MHz": 1.63, "highest_NQR_line_MHz": 0.817}, "K3": {"Vzz_1e21_V_per_m2": -0.71, "asymmetry": 0.77, "isotope": "39K", "quadrupole_coupling_size_MHz": 1.03, "highest_NQR_line_MHz": 0.565}, "Na": {"Vzz_1e21_V_per_m2": 0.198, "asymmetry": 0.87, "isotope": "23Na", "quadrupole_coupling_size_MHz": 0.498, "highest_NQR_line_MHz": 0.279}, "Cl1": {"Vzz_1e21_V_per_m2": -0.32, "asymmetry": 0.0, "Vzz_axis": "along c", "isotope": "35Cl", "quadrupole_coupling_size_MHz": 0.639, "highest_NQR_line_MHz": 0.319}, "Cl2": {"Vzz_1e21_V_per_m2": -1.82, "asymmetry": 0.19, "Vzz_axis": "towards a neighbouring K", "isotope": "35Cl", "quadrupole_coupling_size_MHz": 3.6, "highest_NQR_line_MHz": 1.81}}}, "structure": {"cell": {"a": 8.46, "c": 20.89}, "sites": [["K", "3a", 0, 0, 0], ["K", "3b", 0, 0, 0.5], ["K", "9d", 0.5, 0, 0.5], ["Na", "9e", 0.5, 0, 0], ["Cl", "6c", 0, 0, 0.2587], ["Cl", "18h", 0.1601, 0.8399, 0.5899]], "relaxed_in": "r²SCAN+rVV10", "starting_structure": "a calculated one from the Alexandria database"}, "ground_state": {"method": "r²SCAN+rVV10", "program": "dft", "energy_above_hull_meV_per_atom": 24, "magnetic_order": "none"}, "notes_on_the_results": {"notes": ["By Löwdin's projections, Cl1's p orbital along the axis of Vzz holds 1.93 electrons, and the two across it 1.93 each on average; Cl2's p orbital along the axis of Vzz holds 1.94 electrons, and the two across it 1.93 each on average. These counts move charge from anions to cations, so they compare only between sites with like neighbours, and to about 0.03 electron. In our tests an imbalance of under 0.2 electron followed the gradient poorly.", "Where the asymmetry is near 1, Vzz's sign and axis say little."]}, "run_times": {"this_property": ["r²SCAN+rVV10 single point with electric field gradients (16 atoms, 98 k-points): 20 s on 4 vCPUs (Intel Xeon).", "r²SCAN+rVV10 single point (16 atoms, 98 k-points): 25 s on 4 vCPUs (AMD EPYC).", "Together these used 3.0 vCPU-minutes."]}}